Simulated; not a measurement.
{"formula": "ZrSiS", "space_group": "P4/nmm", "property": "the elastic constants, and the bulk, shear and Young's moduli", "method": {"name": "small strains, starting from the crystal as relaxed in vdW-DF3-opt2", "program": "VASP 6.6.1", "run_in": "vdW-DF3-opt2", "as_run": ["VASP strained the relaxed crystal, in vdW-DF3-opt2."], "in_general": "The cell is strained slightly along each independent direction, its atoms are relaxed, and the elastic constants are read from the stresses, in the ground state's own method and magnetic order. The moduli are Hill's means for a dense polycrystal at 0 K. They say how a perfect crystal gives at first, and nothing of when it yields or breaks. Our DFT code, VASP or ABINIT gives the forces and stresses, and our own scripts fit the constants to them. Outside our DFT code they also relax the atoms, and they correct VASP's stress for its cutoff."}, "notes": ["VASP strained the relaxed crystal, in vdW-DF3-opt2."], "values": {"bulk_modulus_in_GPa": 136, "shear_modulus_in_GPa": 95, "Young's_modulus_in_GPa": 231}, "structure": {"origin_choice": 2, "cell": {"a": 3.546, "c": 8.062}, "sites": [["Zr", "2c", 0.25, 0.25, 0.2705], ["Si", "2a", 0.75, 0.25, 0], ["S", "2c", 0.25, 0.25, 0.6209]], "relaxed_in": "vdW-DF3-opt2", "starting_structure": "a measured one from the Crystallography Open Database"}, "notes_on_the_results": {"notes": ["Elastic constants in GPa (atoms relaxed under strains of about 2%, x along a and y in the plane of a and b): C₁₁ = 263, C₁₂ = 76.3, C₁₃ = 79.4, C₃₃ = 228, C₄₄ = 88.7, C₆₆ = 132.", "A polycrystal, by Hill's mean: bulk modulus 136 GPa, shear modulus 94.9 GPa, Young's modulus 231 GPa, Poisson's ratio 0.22."]}, "run_times": {"this_calculation": ["The learned potential PET-OMat, finite-difference Hessian to precondition DFT's relaxation, 4 runs (6 atoms): 10 to 11 s each on 4 vCPUs (AMD EPYC), summing to 43 s.", "VASP, vdW-DF3-opt2 relaxation in a fixed cell for the elastic constants, 4 runs (6 atoms, 3,249 k-points, 3 steps): 6.7 to 27 min each on 16 vCPUs, summing to 57 min.", "Together these used 15 vCPU-hours."]}}